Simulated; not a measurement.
{"material": "P4/mmm TiAl(110) on P2₁3 RhSi(110)", "family": "joints between two conductors", "design": {"substrate": "RhSi", "film": "TiAl", "fit": 1}, "method": "One abrupt interface between two stoichiometric slabs in vacuum, at 0 K, with the film strained to the substrate. Indices are on the axes of each space group's standard setting. Each crystal was relaxed beforehand in r²SCAN+rVV10 in VASP. The learned potential PET-MAD ranked its faces and endings, and with D3 chose the arrangement, and but for magnetic metals and some other magnets set the film's thinning and inner displacements and each slab's far face, which DFT holds as they are. r²SCAN+rVV10 in our DFT code (PAW, 480 eV, dipole correction) relaxed up to 6 Å on each side of the interface, and the same atoms of each slab alone, for up to three pairs of endings. The values are those of the pair with the highest work of separation less the cost of its two cuts, which is the potential's less what the bare slabs gain in DFT.", "check_against_measurements": {"summary": "The works were compared with published values for 30 pairs. The 6 pairs of solid elements, whose values rest on estimated surface energies, were 0.27 J/m² off (root mean square), but the 24 of a metal on a carbide, nitride or boride, mostly measured as liquid drops and then raised by 28% (the median by which the solid metals' calculated surface energies exceed their liquids' measured surface tensions), were 1.3 J/m² too high on average, and their differences hardly beat predicting none (1.15 against 1.26 J/m²). The work functions of 41 faces, nearly all of elements, were 0.31 eV off, and 0.11 eV too low on average. Works between other compounds, and the distance, are unchecked. About a fifth of the library was added after this comparison: most of its magnets, ordered alloys and semimetals, every crystal of over 24 atoms, and those with Pr, Nd or a noble gas.", "properties": {"work of separation": {"bar": "missed, with an error in a change of 1.18 J/m², against a bar of 0.45 and 1.44 for predicting no change", "least_change_taken_as_resolved": "1.45 J/m²"}, "contact potential": {"bar": "missed, with an error in a change of 0.41 eV, against a bar of 0.30 and 0.82 for predicting no change", "least_change_taken_as_resolved": "0.45 eV"}}}, "warnings": ["Nothing tests how far the two crystals would react in time, or whether this interface could be grown. Other faces, endings or oxygen contents can give very different values."], "caution": "Some of these results are doubtful; see the notes after them.", "substrate": {"formula": "RhSi", "space_group": "P2_13", "lattice_lengths_A": [4.678, 4.678, 4.678], "face": "(110)", "cells_in_the_ending": 1, "outer_planes_before_relaxing": "Si, RhSi at 0.6 Å, Rh at 1.2 Å, Rh at 1.6 Å", "on_the_relaxed_bare_face": "each element's outermost atom lies at a depth of 0.0 Å for Si and 0.5 Å for Rh", "bare_work_function_eV": 5.13}, "film": {"formula": "TiAl", "space_group": "P4/mmm", "lattice_lengths_A": [2.806, 2.806, 4.061], "face": "(110)", "cells_in_the_ending": 1, "outer_planes_before_relaxing": "TiAl, TiAl at 2.0 Å", "on_the_relaxed_bare_face": "each element's outermost atom lies at a depth of 0.0 Å for Al and 0.0 Å for Ti", "note": "The lattice lengths are the unstrained crystal's, and the bare levels the strained film's.", "bare_work_function_eV": 4.22}, "fit": "6 cells of TiAl(110) on 3 of RhSi(110), with [001] along [1-11], in 92.8 Å² and 168 atoms; the film is strained by −0.3% and −3.8% in the plane and +2.2% along its normal", "values": {"work_of_separation_J_per_m2": 2.97, "shortest_distance_across_A": 2.39, "contact_potential_eV": -0.9}, "standard_errors": {}, "definitions": {"work_of_separation_J_per_m2": "The energy to part the interface into two relaxed slabs, with the film still strained.", "shortest_distance_across_A": "The shortest distance between an atom of the substrate and one of the film.", "contact_potential_eV": "The film's work function less the substrate's, on the bare faces that join."}, "search": ["the learned potential PET-MAD, with D3's dispersion, relaxed 32 placings, and has a work of separation of 3.39 J/m² for this one", "RhSi ends, before relaxing and in one cell of its face, in Si, RhSi at 0.6 Å, Rh at 1.2 Å, Rh at 1.6 Å", "TiAl ends, before relaxing and in one cell of its face, in TiAl, TiAl at 2.0 Å", "TiAl's (110) is (100) on the fcc-like axes that are often used for it"], "other_endings": [], "bonding": "shortest distance across 2.39 Å (Al–Rh, the film's atom first); contacts within 1.17 times their covalent radii and 0.7 Å of both atoms' shortest: Al–Rh 6.5 per nm² at 2.39–2.88 Å, Ti–Si 11.8 per nm² at 2.46–2.94 Å, Al–Si 6.5 per nm² at 2.46–2.65 Å, Ti–Rh 10.8 per nm² at 2.69–3.24 Å", "structure": {"cell_A": [[4.678, 6.615, 0.0], [-9.355, 6.615, 0.0], [0.0, 0.0, 38.4]], "symbols": "Si Rh Si Rh Rh Rh Si Si Si Rh Si Rh Rh Rh Si Si Si Rh Si Rh Rh Rh Si Si Si Rh Si Rh Rh Rh Si Si Si Rh Si Rh Rh Rh Si Si Si Rh Si Rh Rh Rh Si Si Si Rh Si Rh Rh Rh Si Si Si Rh Si Rh Rh Rh Si Si Si Rh Si Rh Rh Rh Si Si Si Rh Si Rh Rh Rh Si Si Si Rh Si Rh Rh Rh Si Si Si Rh Si Rh Rh Rh Si Si Ti Al Ti Al Ti Al Ti Al Ti Al Ti Al Ti Al Ti Al Ti Al Ti Al Ti Al Ti Al Ti Al Ti Al Ti Al Ti Al Ti Al Ti Al Ti Al Ti Al Ti Al Ti Al Ti Al Ti Al Ti Al Ti Al Ti Al Ti Al Ti Al Ti Al Ti Al Ti Al Ti Al Ti Al Ti Al Ti Al", "substrate_atoms": 96, "positions_from_the_learned_potential_A": [[-1.87, 6.53, 7.07], [-4.19, 12.53, 7.6], [-2.87, 10.52, 7.68], [-0.57, 9.98, 8.28], [-2.83, 8.26, 8.47], [-6.59, 5.67, 9.29], [-0.44, 7.71, 9.0], [-4.28, 11.59, 9.81], [-1.93, 9.9, 10.22], [-4.21, 9.26, 10.84], [-2.79, 7.24, 10.84], [-0.46, 6.61, 11.49], [-2.8, 11.57, 11.87], [-1.89, 8.91, 12.47], [-5.11, 4.35, 12.47], [-4.25, 8.27, 13.08], [-1.91, 6.62, 13.52], [-4.22, 12.59, 14.12], [-2.77, 10.53, 14.12], [-0.48, 9.92, 14.74], [-2.82, 8.26, 15.12], [-6.66, 5.55, 15.73], [-0.42, 7.66, 15.74], [-4.25, 11.54, 16.4], [-1.98, 9.91, 16.82], [-4.29, 9.16, 17.36], [-2.72, 7.21, 17.42], [-0.38, 6.69, 18.12], [-3.03, 11.47, 18.49], [-1.94, 8.87, 19.05], [-5.25, 4.33, 19.01], [-4.27, 7.86, 19.41], [-6.55, 6.53, 7.07], [0.49, 5.92, 7.6], [1.81, 3.9, 7.68], [-5.25, 9.98, 8.28], [-7.51, 8.26, 8.47], [2.77, 5.67, 9.29], [-5.12, 7.71, 9.0], [0.4, 4.98, 9.81], [-6.61, 9.9, 10.22], [0.47, 2.64, 10.84], [-7.47, 7.24, 10.84], [-5.14, 6.61, 11.49], [1.88, 4.95, 11.87], [-6.56, 8.91, 12.47], [-5.11, 10.97, 12.47], [0.43, 1.65, 13.08], [-6.59, 6.62, 13.52], [0.45, 5.97, 14.12], [1.91, 3.92, 14.12], [-5.16, 9.94, 14.75], [-7.5, 8.3, 15.04], [2.91, 5.72, 15.81], [-5.22, 7.62, 15.75], [0.43, 5.04, 16.4], [-6.61, 9.87, 16.76], [0.55, 2.39, 17.38], [-7.76, 7.16, 18.43], [-5.43, 6.52, 18.04], [1.89, 4.91, 18.25], [-6.5, 8.98, 19.17], [-5.19, 10.93, 19.09], [0.57, 3.49, 19.46], [2.81, 6.53, 7.07], [-4.19, 5.92, 7.6], [-2.87, 3.9, 7.68], [-0.57, 3.37, 8.28], [1.85, 8.26, 8.47], [-1.91, 5.67, 9.29], [-0.44, 1.1, 9.0], [-4.28, 4.98, 9.81], [-1.93, 3.29, 10.22], [0.47, 9.26, 10.84], [1.88, 7.24, 10.84], [4.22, 6.61, 11.49], [-2.8, 4.95, 11.87], [-1.89, 2.29, 12.47], [-0.43, 4.35, 12.47], [0.43, 8.27, 13.08], [2.77, 6.62, 13.52], [-4.22, 5.97, 14.12], [-2.77, 3.92, 14.12], [-0.46, 3.34, 14.81], [1.88, 8.3, 15.11], [-1.85, 5.64, 15.77], [-0.41, 1.05, 15.73], [-4.38, 5.0, 16.31], [-1.9, 3.34, 16.81], [0.43, 9.26, 17.32], [2.05, 7.25, 17.68], [4.01, 6.67, 19.1], [-3.08, 4.99, 18.26], [-1.77, 2.63, 19.06], [-1.29, 5.22, 19.64], [0.52, 8.53, 19.51], [-7.55, 7.14, 31.33], [1.42, 3.28, 31.31], [-5.98, 6.03, 29.32], [-6.37, 8.79, 29.34], [-7.54, 7.14, 27.3], [-4.82, 7.69, 27.3], [-5.99, 6.02, 25.3], [-6.37, 8.78, 25.29], [-7.54, 7.08, 23.26], [-4.8, 7.68, 23.29], [-5.91, 6.13, 20.92], [-6.36, 8.76, 21.54], [-5.21, 10.44, 31.33], [3.76, 6.58, 31.31], [-3.65, 9.34, 29.32], [-4.04, 12.1, 29.34], [-5.2, 10.44, 27.3], [-2.48, 10.99, 27.3], [-3.64, 9.36, 25.32], [-4.03, 12.1, 25.29], [-5.2, 10.5, 23.29], [-2.49, 11.02, 23.2], [-3.71, 9.46, 21.17], [-4.03, 12.18, 21.11], [-1.31, 2.73, 31.33], [-1.7, 5.48, 31.31], [0.25, 1.62, 29.32], [-0.14, 4.38, 29.34], [-1.31, 2.73, 27.3], [1.42, 3.28, 27.3], [0.25, 1.61, 25.31], [-0.14, 4.38, 25.28], [-1.36, 2.67, 23.33], [1.43, 3.24, 23.35], [0.35, 1.66, 21.14], [-0.17, 4.35, 21.65], [1.03, 6.03, 31.33], [0.64, 8.79, 31.31], [2.59, 4.93, 29.32], [2.2, 7.69, 29.34], [1.03, 6.03, 27.3], [3.76, 6.58, 27.3], [2.6, 4.93, 25.32], [2.2, 7.68, 25.3], [1.1, 6.06, 23.29], [3.79, 6.59, 23.21], [2.52, 4.76, 21.07], [2.34, 7.59, 21.11], [-4.43, 4.93, 31.33], [-4.82, 7.69, 31.31], [-2.87, 3.83, 29.32], [-3.26, 6.58, 29.34], [-4.42, 4.93, 27.3], [-1.7, 5.48, 27.3], [-2.89, 3.82, 25.31], [-3.27, 6.59, 25.3], [-4.46, 4.95, 23.25], [-1.73, 5.49, 23.35], [-2.95, 3.84, 21.15], [-3.22, 6.62, 21.38], [-2.09, 8.24, 31.33], [-2.48, 10.99, 31.31], [-0.53, 7.13, 29.32], [-0.92, 9.89, 29.34], [-2.09, 8.24, 27.3], [0.64, 8.79, 27.3], [-0.52, 7.15, 25.3], [-0.92, 9.9, 25.28], [-2.1, 8.27, 23.32], [0.63, 8.8, 23.23], [-0.51, 7.08, 21.27], [-0.99, 9.89, 21.31]], "relaxed_positions_A": [[-1.87, 6.53, 7.07], [-4.19, 12.53, 7.6], [-2.87, 10.52, 7.68], [-0.57, 9.98, 8.28], [-2.83, 8.26, 8.47], [-6.59, 5.67, 9.29], [-0.44, 7.71, 9.0], [-4.28, 11.59, 9.81], [-1.93, 9.9, 10.22], [-4.21, 9.26, 10.84], [-2.79, 7.24, 10.84], [-0.46, 6.61, 11.49], [-2.8, 11.57, 11.87], [-1.89, 8.91, 12.47], [-5.11, 4.35, 12.47], [-4.25, 8.27, 13.08], [-1.91, 6.62, 13.52], [-4.22, 12.59, 14.12], [-2.77, 10.53, 14.12], [-0.47, 9.91, 14.73], [-2.81, 8.25, 15.14], [-6.67, 5.56, 15.76], [-0.41, 7.66, 15.76], [-4.24, 11.52, 16.39], [-1.99, 9.93, 16.82], [-4.29, 9.18, 17.37], [-2.7, 7.2, 17.43], [-0.34, 6.71, 18.16], [-3.05, 11.5, 18.56], [-1.95, 8.86, 19.06], [-5.29, 4.34, 19.02], [-4.24, 7.85, 19.4], [-6.55, 6.53, 7.07], [0.49, 5.92, 7.6], [1.81, 3.9, 7.68], [-5.25, 9.98, 8.28], [-7.51, 8.26, 8.47], [2.77, 5.67, 9.29], [-5.12, 7.71, 9.0], [0.4, 4.98, 9.81], [-6.61, 9.9, 10.22], [0.47, 2.64, 10.84], [-7.47, 7.24, 10.84], [-5.14, 6.61, 11.49], [1.88, 4.95, 11.87], [-6.56, 8.91, 12.47], [-5.11, 10.97, 12.47], [0.43, 1.65, 13.08], [-6.59, 6.62, 13.52], [0.45, 5.97, 14.12], [1.91, 3.92, 14.12], [-5.14, 9.92, 14.73], [-7.51, 8.3, 15.06], [2.9, 5.68, 15.81], [-5.22, 7.63, 15.76], [0.45, 5.04, 16.4], [-6.6, 9.87, 16.76], [0.54, 2.43, 17.39], [-7.76, 7.18, 18.37], [-5.43, 6.52, 18.04], [1.92, 4.93, 18.26], [-6.5, 8.97, 19.21], [-5.2, 10.92, 19.13], [0.6, 3.53, 19.48], [2.81, 6.53, 7.07], [-4.19, 5.92, 7.6], [-2.87, 3.9, 7.68], [-0.57, 3.37, 8.28], [1.85, 8.26, 8.47], [-1.91, 5.67, 9.29], [-0.44, 1.1, 9.0], [-4.28, 4.98, 9.81], [-1.93, 3.29, 10.22], [0.47, 9.26, 10.84], [1.88, 7.24, 10.84], [4.22, 6.61, 11.49], [-2.8, 4.95, 11.87], [-1.89, 2.29, 12.47], [-0.43, 4.35, 12.47], [0.43, 8.27, 13.08], [2.77, 6.62, 13.52], [-4.22, 5.97, 14.12], [-2.77, 3.92, 14.12], [-0.46, 3.34, 14.81], [1.9, 8.29, 15.15], [-1.84, 5.63, 15.82], [-0.42, 1.05, 15.74], [-4.38, 4.98, 16.31], [-1.91, 3.34, 16.84], [0.41, 9.27, 17.35], [2.13, 7.28, 17.66], [4.05, 6.68, 19.17], [-3.12, 5.0, 18.3], [-1.74, 2.66, 19.12], [-1.29, 5.23, 19.65], [0.55, 8.53, 19.54], [-7.56, 7.14, 31.38], [1.41, 3.28, 31.36], [-6.0, 6.03, 29.37], [-6.39, 8.79, 29.39], [-7.56, 7.13, 27.35], [-4.83, 7.69, 27.35], [-6.01, 6.0, 25.36], [-6.38, 8.77, 25.31], [-7.57, 7.07, 23.3], [-4.81, 7.68, 23.33], [-5.9, 6.17, 20.91], [-6.37, 8.77, 21.59], [-5.22, 10.44, 31.38], [3.75, 6.58, 31.36], [-3.66, 9.34, 29.37], [-4.05, 12.1, 29.39], [-5.22, 10.44, 27.35], [-2.49, 10.99, 27.35], [-3.64, 9.37, 25.36], [-4.04, 12.1, 25.33], [-5.19, 10.52, 23.33], [-2.49, 11.02, 23.23], [-3.75, 9.43, 21.22], [-4.05, 12.16, 21.17], [-1.32, 2.73, 31.38], [-1.71, 5.48, 31.36], [0.24, 1.62, 29.37], [-0.15, 4.38, 29.39], [-1.32, 2.72, 27.35], [1.41, 3.28, 27.35], [0.24, 1.61, 25.37], [-0.16, 4.38, 25.32], [-1.37, 2.64, 23.36], [1.42, 3.24, 23.4], [0.35, 1.64, 21.12], [-0.18, 4.33, 21.68], [1.02, 6.03, 31.38], [0.63, 8.79, 31.36], [2.58, 4.93, 29.37], [2.19, 7.69, 29.39], [1.02, 6.03, 27.35], [3.75, 6.58, 27.35], [2.59, 4.94, 25.37], [2.19, 7.68, 25.34], [1.11, 6.08, 23.32], [3.78, 6.58, 23.25], [2.5, 4.77, 21.13], [2.32, 7.6, 21.18], [-4.44, 4.93, 31.38], [-4.83, 7.69, 31.36], [-2.88, 3.83, 29.37], [-3.27, 6.58, 29.39], [-4.44, 4.93, 27.35], [-1.71, 5.48, 27.35], [-2.9, 3.82, 25.36], [-3.28, 6.59, 25.32], [-4.47, 4.95, 23.26], [-1.74, 5.49, 23.39], [-2.95, 3.85, 21.2], [-3.21, 6.63, 21.39], [-2.1, 8.24, 31.38], [-2.49, 10.99, 31.36], [-0.54, 7.13, 29.37], [-0.93, 9.89, 29.39], [-2.1, 8.24, 27.35], [0.63, 8.79, 27.35], [-0.53, 7.15, 25.35], [-0.93, 9.89, 25.31], [-2.11, 8.27, 23.34], [0.63, 8.8, 23.27], [-0.49, 7.07, 21.29], [-1.0, 9.88, 21.32]], "largest_force_eV_per_A": 0.022}, "notes_on_the_results": {"warnings": ["The joined cell has rearranged, moving an atom of Si in RhSi by 1.9 Å, and another search could end elsewhere.", "The crystals have begun to react or mix, and the values include that. These atoms have lost at least half of their shortest bonds to their own crystal, and are bonded to the other: 1 Rh of RhSi (from Si to Al)."]}, "run_times": ["structure search with the learned potential PET-MAD and D3 (168 atoms): 302 s on 16 vCPUs (Intel Xeon).", "r²SCAN+rVV10 relaxation of a slab in our DFT code, 3 runs (72 to 168 atoms): 34 to 334 s each on 16 vCPUs (AMD EPYC).", "r²SCAN+rVV10 single point of a slab in our DFT code, 3 runs (72 to 168 atoms): 54 to 349 s each on 16 vCPUs (AMD EPYC)."]}